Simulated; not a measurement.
{"formula": "Y2Ni6SiB", "space_group": "R-3m", "property": "relaxed structure and formation energy", "method": {"name": "r²SCAN", "program": "dft", "known_error": "On alloys and other crystals with few anions or none in our tests, it missed measured formation enthalpies by 0.05 eV per atom and volumes by 1.5% on average. Its competing phases and elements may have used any of our builds. Put on one zero, their energies agreed within 0.13 meV per atom in nine of ten, but about one magnetic run in fifty ended in another state."}, "notes": ["A learned potential took the relaxation's first steps, and DFT finished it. No distortion of lower symmetry was looked for, except any that an order of spins or orbitals brings, so the crystal may be unstable against one.", "The hull is built from a list of measured and predicted phases of these elements, in the same method. Most of those were relaxed by a learned potential and then loosely by DFT, which in a few left the potential's cell as it was.", "In our tests the cohesive energies of 22 transition metals missed by 0.4 eV per atom on average, and a compound carries its elements' errors in proportion.", "The states at the Fermi level are averaged over about 0.1 eV.", "Our list of phases has no other structure of this formula, so none was compared."], "values": {"formation_energy_eV_per_atom": -0.509, "energy_above_hull_meV_per_atom": 55, "cohesive_energy_eV_per_atom": 5.21, "band_gap_eV": 0.0, "states_at_fermi_level_per_eV_per_atom": 0.7, "unenhanced_sommerfeld_coefficient_mJ_per_K2_per_mol_of_atoms": 1.66, "density_g_per_cm3": 6.85, "volume_Å3_per_atom": 13.79, "magnetic_order": "none", "dimensions_of_bonding": 3, "is_polar": false, "nearest_neighbours_Å": {"Ni–B": 1.92, "Ni–Si": 2.32, "Y–Ni": 2.83}, "neighbours": {"Y": "12 Ni (6 at 2.83, 3 at 3.19 and 3 at 3.20 Å), 3 Si at 3.21 Å and 3 Y at 3.57 Å", "Ni": "1 B at 1.92 Å, 1 Si at 2.32 Å, 4 Ni (2 at 2.46 and 2 at 2.55 Å) and 4 Y (2 at 2.83, 1 at 3.19 and 1 at 3.20 Å) [2 more Ni at 2.87 Å]", "Si": "6 Ni at 2.32 Å and 6 Y at 3.21 Å [icosahedron]", "B": "6 Ni at 1.92 Å [BNi₆ octahedron, angles 83 to 97°]"}, "lowest_mixture_of_other_formulas": [{"formula": "YNi4B", "space_group": "P6/mmm", "share_of_atoms": 0.3, "formation_energy_eV_per_atom": -0.464, "structure_is_from": "the Materials Project"}, {"formula": "YNi4Si", "space_group": "Cmmm", "share_of_atoms": 0.3, "formation_energy_eV_per_atom": -0.588, "structure_is_from": "the Materials Project"}, {"formula": "Y3Ni6Si2", "space_group": "Im-3m", "share_of_atoms": 0.275, "formation_energy_eV_per_atom": -0.635, "structure_is_from": "the Materials Project"}, {"formula": "YNi2B2", "space_group": "C2/c", "share_of_atoms": 0.125, "formation_energy_eV_per_atom": -0.594, "structure_is_from": "the Materials Project"}], "energy_above_that_mixture_meV_per_atom": 55}, "structure": {"cell": {"a": 5.334, "c": 16.79}, "sites": [["Y", "6c", 0, 0, 0.2797], ["Ni", "18h", 0.1537, 0.8463, 0.1089], ["Si", "3a", 0, 0, 0], ["B", "3b", 0, 0, 0.5]], "relaxed_in": "r²SCAN", "before_relaxation": {"source": "a calculated one from the Alexandria database", "space_group": "R-3m", "cell": {"a": 5.393, "c": 16.86}, "sites": [["Y", "6c", 0, 0, 0.2802], ["Ni", "18h", 0.1541, 0.8459, 0.1086], ["Si", "3a", 0, 0, 0], ["B", "3b", 0, 0, 0.5]]}}, "notes_on_the_results": {"notes": ["The formation energy is relative to hcp Y (ferromagnetic in r²SCAN, unlike the real metal; the moments lower that metal by about 40 meV per Y atom), ferromagnetic fcc Ni, diamond Si and α-rhombohedral B.", "No lower state came from starting with parallel or opposed spins."]}, "run_times": {"relaxation_and_ground_state": ["The learned potential PET-OMat, first guess at the structure, which DFT may not use (10 atoms): 7 s on 4 vCPUs (AMD EPYC).", "r²SCAN single point, 8 runs (10 atoms): from 9 s (245 k-points, light settings) to 22 s (245 k-points, spin-polarised, light settings) on 4 vCPUs (AMD EPYC), summing to 2.0 min.", "r²SCAN single point, 4 runs (spin-polarised, light settings): from 12 s (10 atoms, 245 k-points) to 16 s (20 atoms, 200 k-points) on 16 vCPUs (AMD EPYC), summing to 55 s.", "r²SCAN relaxation (10 atoms, 320 k-points, 6 steps): 9 s on 16 vCPUs (AMD EPYC).", "r²SCAN single point with band energies (10 atoms, 432 k-points, bands at 165 k-points): 10 s on 16 vCPUs (AMD EPYC).", "Together these used 28 vCPU-minutes."]}}